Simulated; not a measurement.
{"formula": "SbAsTeSe2", "space_group": "R3m", "property": "point defect", "of": {"defect": "As on Sb's site"}, "method": {"name": "r²SCAN+rVV10 supercell at one k-point, searched from several starting structures in PBEsol, corrected for its size, and set against HSE06's band edges", "program": "VASP 6.6.1, with our DFT code for the band edges and the permittivity, and pydefect 0.10.1 for the correction"}, "notes": ["An electron that might trap itself beside it wasn't sought. Only the nearest neighbours are listed, so longer bonds may be left out.", "The remaining notes are on the crystal's structure and ground state.", "The ground state's two gaps alone don't show whether spin–orbit coupling has inverted the bands.", "Without spin–orbit coupling, a narrow gap in r²SCAN+rVV10 of a compound of Sb, Te, Hg or Tl can be too wide as well as too narrow.", "With spin–orbit coupling a gap in r²SCAN+rVV10 is usually too narrow, unless the bands are inverted, so it needn't be nearer the real one than the gap without."], "caution": "Some of these results are doubtful; see the notes after them.", "structure": {"cell": {"a": 3.994, "c": 29.117}, "sites": [["Sb", "3a", 0, 0, 0], ["As", "3a", 0, 0, 0.2115], ["Te", "3a", 0, 0, 0.8235], ["Se", "3a", 0, 0, 0.3875], ["Se", "3a", 0, 0, 0.6035]], "relaxed_in": "r²SCAN+rVV10", "starting_structure": "a calculated one, made by putting other elements into a structure from the Materials Project or the Crystallography Open Database and relaxing it with the learned potential PET-OMat"}, "values": {"host_band_gap_eV": 0.48, "stable_charges": [0], "transition_levels": [], "formation_energy_with_fermi_level_at_valence_band_top_eV": {"0": 0.1}, "formation_energy_with_fermi_level_in_mid_gap_eV": 0.1, "growth_for_these_energies": {"favours_the_defect": "most", "chemical_potentials_from_elements_at_0_K_eV": {"As": 0.0, "Sb": -0.38}, "in_equilibrium_with": ["the phases into which the crystal would decompose, in its place", "solid As₂Se₃ from the Materials Project", "solid Sb₂Se₃ from the Materials Project"]}}, "ground_state": {"method": "r²SCAN+rVV10", "program": "our DFT code", "energy_above_hull_meV_per_atom": 6, "magnetic_order": "none"}, "notes_on_the_results": {"notes": ["Charges from +2 to −2 were calculated, in a supercell of 50 atoms whose images lie 10.6 Å apart. There, at one mean-value k-point, away from Γ, VASP relaxed 15 defect structures with PBEsol, and then, with r²SCAN+rVV10, the best at each charge that the defect held. A relaxation stops, often at its first step in the second functional, once it is predicted to gain under 4 meV more in the first or 8 meV in the second, and that gain is counted. One that runs out of steps may have up to 50 meV left. The size correction (after Kumagai and Oba) uses a static permittivity of 20 to over 200 by axis, from our DFT code's perturbation theory with r²SCAN. That functional gives this crystal a direct gap of only 0.30 eV, so the permittivity is a rough one, from a coarse k-mesh that avoids the points of high symmetry.", "Aligned by the mean electrostatic potential, HSE06's valence-band top lies 0.11 eV below r²SCAN+rVV10's, and its conduction-band bottom 0.10 eV above r²SCAN+rVV10's, whose gap is 0.27 eV with the supercell's settings. These values leave out spin–orbit coupling, which narrows the ground state's gap by 0.13 eV. Unless it is said below, a deep level stays put while those edges move, so its depth changes by that edge's shift.", "The defect is neutral at every Fermi level, with no level in the gap.", "At a charge of 0, it has 6 Se at 2.60 to 2.91 Å, where Sb had 6 Se at 2.79 to 2.95 Å.", "These energies put the crystal 6 meV per atom above its competing phases of other formulas, which is within the functional's error, so it is taken as level with them, which narrows the chemical potentials' range or fixes them."], "on_the_method": {"known_error": "This sort of defect wasn't checked systematically, but donors' levels deeper than 0.1 eV were 0.4 eV from measured ones on average, and anion vacancies' 0.6 eV; formation energies were 0.5 eV off for Schottky and Frenkel pairs, nearly all in halides, and a like calculation of neutral oxygen vacancies was 0.8 eV off."}}, "run_times": {"this_property": ["Our DFT code, r²SCAN single point, 2 runs (5 atoms): 6 s (100 k-points) and 8 s (392 k-points) on 4 vCPUs (AMD EPYC).", "Our DFT code, r²SCAN single point with band energies, 3 runs (5 atoms, 200 k-points): from 6 s (bands at 3 k-points) to 18 s (bands at 104 k-points) on 4 vCPUs (AMD EPYC), summing to 32 s.", "Our DFT code, HSE06 single point with band energies (5 atoms, 121 k-points, bands at 6 k-points): 71 s on 16 vCPUs (Intel Xeon).", "Our DFT code, r²SCAN single point with band energies (5 atoms, 169 k-points, bands at 4 k-points): 5 s on 4 vCPUs (AMD EPYC 9R45).", "Our DFT code, r²SCAN DFPT permittivity and Born charges with their ground state (5 atoms, 100 k-points): 3.9 min on 4 vCPUs (AMD EPYC 9R45).", "Our DFT code, r²SCAN DFPT Γ-point phonons with their ground state (5 atoms, 100 k-points): 17 min on 4 vCPUs (Intel Xeon Platinum 8375C).", "pydefect, finite-size charge corrections, 12 runs: 2 to 4 s each on 4 vCPUs (AMD EPYC), summing to 33 s.", "Its runs, timed or not, include those on the perfect crystal, and any on an element, but not those behind its hull of competing phases."]}}